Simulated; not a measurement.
{"formula": "MgRh6As4", "space_group": "P-6m2", "property": "surface energy and work function", "of": {"face": "(1 0 -1 1)", "terminations": ["Rh, with Mg at 0.22 Å beneath it as cut", "As, with 2 Rh at 0.57 Å beneath it as cut"]}, "method": {"name": "r²SCAN on a slab", "program": "dft", "known_error": "In our r²SCAN tests, work functions were 0.2 eV too low on average and up to 0.7 (37 faces of 16 crystals), and five elements' mean surface energies within 21% of measurement; compounds' are untested."}, "notes": ["The surface stress is rough: in our test on one face of a metal, it went from 0.8 to 1.9 N/m with the mesh and the thickness.", "The cut breaks 18.9 Rh–Rh (2.89 to 3.05 Å), 17.0 Rh–As (2.53 Å), 5.7 Mg–As (2.97 Å) and 5.7 Mg–Rh (3.04 Å) bonds per nm², for the two new faces together.", "The slab's two sides differ, so its energy and stress are their means, and any pair of numbers is in the order of the terminations.", "The slab is bare and stoichiometric. A learned potential (PET-OMat) chose its cut and starting positions, from which r²SCAN relaxed it, with its middle held. A reconstruction may have been missed, and no other thickness was tried."], "values": {"mean_surface_energy_J_per_m2": 1.23, "work_function_eV": [4.03, 4.82], "mean_tensile_surface_stress_averaged_over_directions_N_per_m": 1.1, "outer_atoms_move_out_from_slab_middle_A": [{"Rh": -0.21}, {"As": 0.11}]}, "structure": {"cell": {"a": 7.288, "c": 3.626}, "sites": [["Mg", "1a", 0, 0, 0], ["Rh", "3j", 0.5346, 0.4654, 0], ["Rh", "3k", 0.1937, 0.8063, 0.5], ["As", "1c", "1/3", "2/3", 0], ["As", "3k", 0.8134, 0.1866, 0.5]], "relaxed_in": "r²SCAN", "starting_structure": "a measured one from the Crystallography Open Database", "slab": {"atoms": 44, "thickness_A": 12.6, "surface_cell": {"a": 7.29, "b": 8.14, "gamma": 63.4}}}, "ground_state": {"method": "r²SCAN", "program": "dft", "energy_above_hull_meV_per_atom": 24, "magnetic_order": "none"}, "notes_on_the_results": {"notes": ["Another cut of this face gives 1.28 J/m², as the mean of its two sides."]}, "run_times": {"this_property": ["The learned potential PET-OMat, first guess at the structure, which DFT may not use (11 atoms): 8 s on 4 vCPUs (AMD EPYC).", "The learned potential PET-OMat, screening and relaxations of candidate slabs, 4 runs (at most 112 atoms): from 98 s (1 face) to 5.0 min (10 faces) on 16 vCPUs (AMD EPYC), summing to 11 min.", "r²SCAN relaxation in a fixed cell, 6 runs (cell with vacuum): from 38 s (22 atoms, 50 k-points, 5 steps) to 9.7 min (88 atoms, 15 k-points, 9 steps) on 16 vCPUs (AMD EPYC), summing to 15 min.", "r²SCAN single point, 8 runs: from 37 s (22 atoms, 120 k-points, cell with vacuum) to 6.1 min (88 atoms, 35 k-points, cell with vacuum) on 16 vCPUs (AMD EPYC), summing to 14 min.", "r²SCAN single point, 3 runs (11 atoms): from 1.8 min (1,350 k-points) to 2.1 min (1,344 k-points) on 4 vCPUs (AMD EPYC), summing to 5.8 min.", "Together these used 11 vCPU-hours.", "These runs were for 6 cuts of its faces together."]}}